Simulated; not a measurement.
{"case": "As in place of Ge or Si at the interface of Si₀.₅Ge₀.₅ on Ge(001)", "method": "The results below are calculated by density functional theory, and not measured. Each follows the name of its functional. The learned potential PET-MAD relaxed 227 starting structures. From its lowest and displacements of the best, r²SCAN in our DFT code (PAW, 500 eV, Gaussian smearing of 0.1 eV) relaxed 23 to 0.02 eV/Å on a shifted 3×3 k-mesh, and gave the listed sites' values on 7×7. The cell keeps the clean superlattice's size. HSE06, also in our DFT code, ran on the whole cell at r²SCAN's structures. Its value is its difference from r²SCAN on 3×3, added to r²SCAN's. Taking that on 2×2 instead moves the energies and shifts that are given by up to 0.01 eV. Band edges are the bulk crystal's in the same functional, placed in the cell by the potential at its atoms. For the lower density, only each region's lowest site, and any undistorted rival of a distorted one, were relaxed again by r²SCAN in a wider cell, with spin where they had it and values on 4×4. The meshes leave a change of under about 0.03 eV between the densities unresolved. A site has spin only where a moment is given. Nothing has spin–orbit coupling.", "check_against_measurements": "Eight partition energies, of B, P and As between Si or Ge and SiGe and of Be and Zn at junctions on GaAs and InP, were compared with values worked out from measured concentrations, after scaling to the measured alloy where that differed. r²SCAN had the preferred side right in all eight and missed them by 0.05 eV (root mean square), and HSE06 by 0.07 eV, against 0.12 eV for guessing no preference. Arsenic was tested only against Ge, and the values on Si are means over two ordered alloys, of which that with 25% Ge gave P no preference. No measurement tested the segregation energies to the interface itself, the shifts, the offsets, any interstitial, any other dopant or host, or any other sort of junction.", "numerical_checks": "In 13 cases at such junctions, r²SCAN single points in VASP came within 0.02 eV of our DFT code's for one segregation energy each and any shift, and a finer k-mesh moved those by up to 0.02 eV. A longer search found no lower site for that energy. In eight more, with Li, Na, Cu, Br, Tl, Pb, Sc and Cd, r²SCAN in VASP came within 0.03 eV.", "limits": "This is one ordered interface at 0 K, with one dopant atom in each cell. It has no steps, dislocations, vacancies, clusters or second phases, which can dominate a real sample, and nothing tests whether so much of the dopant would dissolve.", "interface": "Calculated figures here are r²SCAN's, unless another method is named. The cell is a coherent (001) superlattice of 28 Å of Ge and 27 Å of Si₀.₅Ge₀.₅, in the diamond structure, at r²SCAN's lattice constant of Ge (a = 5.676 Å). The Si₀.₅Ge₀.₅ is stretched by 2.3% in the plane. The Si₀.₅Ge₀.₅ is an ordered stand-in for the random alloy, in which every atom has two Ge and two Si neighbours. In r²SCAN the clean cell has a gap of only 0.28 eV on a k-mesh through Γ, so a small shift of the bands can move charge between the layers. The atoms and the period were relaxed in r²SCAN from the ideal lattice's sites. No intermixed or stepped interface was tried, and there are no dislocations.", "definitions": "The segregation energy is that of the cell with As on the lowest site found at the interface, less that with it on the lowest found in one side's interior, both in place of Ge or Si. It is negative where the dopant prefers the interface, which reaches from about 3.7 Å under the boundary to 2.7 Å over it. The boundary is the height at which Ge, below, meets Si₀.₅Ge₀.₅. The energies in sites count from that lowest site at the interface. Every cell is neutral and has one dopant, so in an interior too the dopants form a sheet. Its carriers can pass to the other side, 1 to 2 nm away, so that reference isn't a bulk crystal's at a set Fermi level. The shift is the rise that the dopant gives to the bands of Si₀.₅Ge₀.₅ against those of Ge, from the electrostatic potential at each side's deep atoms, followed along its slope to the boundary. Only one of the cell's two interfaces is doped. An offset is the edge of Si₀.₅Ge₀.₅ less that of Ge. As was also tried as an interstitial, with DFT only where the potential put that near the lowest. Sites that replace different atoms are compared at the chemical potentials that the crystals Ge and SiGe set.", "warnings": ["The alloy is one ordered arrangement. In r²SCAN two such alloys on Si departed from a steady trend with Ge by about 0.1 eV in the conduction offset and 0.06 eV in donors' energies, so smaller values needn't have a random alloy's sign."], "dopant_density_in_1e14_per_cm2": 1.55, "segregation_energy_eV": {"from the interior of Ge": {"r2SCAN": -0.15, "HSE06": -0.15}, "from the interior of Si₀.₅Ge₀.₅": {"r2SCAN": 0.06, "HSE06": 0.06}}, "band_offset_shift_eV": {"r2SCAN": null, "HSE06": null}, "lowest_site_at_the_interface": {"relaxed_in": "r2SCAN", "place": "the second atomic layer of Si₀.₅Ge₀.₅", "sort": "in place of Ge", "height_over_the_boundary_A": 2.0, "neighbours": "2 Si at 2.47 Å and 2 Ge at 2.54 Å", "replaces_atom": 85}, "partition_energy_eV": {"inside Si₀.₅Ge₀.₅ less inside Ge": {"r2SCAN": -0.21, "HSE06": -0.2}}, "band_offsets_eV": {"r2SCAN": {"clean": {"valence": -0.09, "conduction": -0.13}}, "HSE06": {"clean": {"valence": -0.11, "conduction": -0.23}}}, "at_a_lower_density_in_r2SCAN": {"dopant_density_in_1e14_per_cm2": 0.78, "segregation_energy_eV": {"from the interior of Ge": -0.1, "from the interior of Si₀.₅Ge₀.₅": 0.07}, "band_offset_shift_eV": null, "neighbours_at_the_interface": "2 Si at 2.45 Å and 2 Ge at 2.52 to 2.53 Å"}, "sites": [{"relaxed_in": "r2SCAN", "place": "the interior of Ge", "sort": "in place of Ge", "height_over_the_boundary_A": -14.9, "neighbours": "4 Ge at 2.53 Å", "replaces_atom": 37, "counts_as_the_interface": false, "energy_eV": {"r2SCAN": 0.15, "HSE06": 0.15}}, {"relaxed_in": "r2SCAN", "place": "the sixth atomic layer of Ge", "sort": "in place of Ge", "height_over_the_boundary_A": -7.8, "neighbours": "4 Ge at 2.52 to 2.53 Å", "replaces_atom": 57, "counts_as_the_interface": false, "energy_eV": {"r2SCAN": 0.15}}, {"relaxed_in": "r2SCAN", "place": "the third atomic layer of Ge", "sort": "in place of Ge", "height_over_the_boundary_A": -3.5, "neighbours": "4 Ge at 2.52 Å", "replaces_atom": 69, "counts_as_the_interface": true, "energy_eV": {"r2SCAN": 0.13}, "band_offset_shift_eV": {"r2SCAN": null}}, {"relaxed_in": "r2SCAN", "place": "the first atomic layer of Ge", "sort": "in place of Ge", "height_over_the_boundary_A": -0.7, "neighbours": "1 Si at 2.46 Å and 3 Ge at 2.52 to 2.53 Å", "replaces_atom": 79, "counts_as_the_interface": true, "energy_eV": {"r2SCAN": 0.09}, "band_offset_shift_eV": {"r2SCAN": null}}, {"relaxed_in": "r2SCAN", "place": "the first atomic layer of Si₀.₅Ge₀.₅", "sort": "in place of Ge", "height_over_the_boundary_A": 0.7, "neighbours": "1 Si at 2.47 Å and 3 Ge at 2.53 to 2.54 Å", "replaces_atom": 81, "counts_as_the_interface": true, "energy_eV": {"r2SCAN": 0.04, "HSE06": 0.03}, "band_offset_shift_eV": {"r2SCAN": null, "HSE06": null}}, {"relaxed_in": "r2SCAN", "place": "the second atomic layer of Si₀.₅Ge₀.₅", "sort": "in place of Ge", "height_over_the_boundary_A": 2.0, "neighbours": "2 Si at 2.47 Å and 2 Ge at 2.54 Å", "replaces_atom": 85, "counts_as_the_interface": true, "energy_eV": {"r2SCAN": 0.0, "HSE06": 0.0}, "band_offset_shift_eV": {"r2SCAN": null, "HSE06": null}}, {"relaxed_in": "r2SCAN", "place": "the second atomic layer of Si₀.₅Ge₀.₅", "sort": "in place of Si", "height_over_the_boundary_A": 2.1, "neighbours": "2 Si at 2.46 to 2.47 Å and 2 Ge at 2.54 Å", "replaces_atom": 87, "counts_as_the_interface": true, "energy_eV": {"r2SCAN": 0.08}, "band_offset_shift_eV": {"r2SCAN": null}}, {"relaxed_in": "r2SCAN", "place": "the interior of Si₀.₅Ge₀.₅", "sort": "in place of Ge", "height_over_the_boundary_A": 13.0, "neighbours": "2 Si at 2.47 Å and 2 Ge at 2.53 to 2.54 Å", "replaces_atom": 117, "counts_as_the_interface": false, "energy_eV": {"r2SCAN": -0.06, "HSE06": -0.06}}, {"relaxed_in": "r2SCAN", "place": "the interior of Si₀.₅Ge₀.₅", "sort": "in place of Si", "height_over_the_boundary_A": 13.0, "neighbours": "2 Si at 2.46 to 2.47 Å and 2 Ge at 2.54 Å", "replaces_atom": 119, "counts_as_the_interface": false, "energy_eV": {"r2SCAN": 0.03}}], "change_in_an_electrons_potential_energy": {"about": "In r²SCAN, with the dopant on that lowest site: the median over the other atoms in slices of 4 Å, against the deep atoms of Ge.", "height_over_the_boundary_A": [-26, -22, -18, -13, -10, -6, -2, 2, 6, 10, 14, 18, 23, 26], "eV": [0.09, 0.06, 0.03, 0.0, -0.03, -0.07, -0.13, -0.12, 0.01, 0.11, 0.15, 0.16, 0.14, 0.12]}, "why_null": ["For r²SCAN's shift, HSE06's shift, the lower density's shift and a shift in sites: the doped cell has a partly filled band or bent bands, so that the shift depends on where it's read."], "structures": {"about": "Cartesian positions in Å, both relaxed in r²SCAN. The doped one has the lowest site at the interface, and began from PET-MAD's relaxed structure. Atoms count from 1.", "cell": [[8.0271, 0.0, 0.0], [0.0, 8.0271, 0.0], [0.0, 0.0, 55.6562]], "boundary_z": 28.35, "clean": ["Ge 0.008 -0.032 0.708", "Ge 4.022 3.981 0.708", "Ge 4.005 0.029 0.694", "Ge -0.008 4.042 0.694", "Ge 2.010 0.008 2.128", "Ge 6.024 4.022 2.128", "Ge 6.017 -0.009 2.113", "Ge 2.004 4.005 2.113", "Ge 1.998 2.010 3.546", "Ge 6.011 6.024 3.546", "Ge 2.015 6.017 3.530", "Ge 6.029 2.003 3.531", "Ge 4.017 2.008 4.949", "Ge 0.003 6.022 4.949", "Ge 4.010 6.019 4.964", "Ge -0.004 2.006 4.964", "Ge 0.001 -0.003 6.376", "Ge 4.015 4.010 6.376", "Ge 4.012 0.004 6.374", "Ge -0.001 4.017 6.374", "Ge 2.007 0.002 7.794", "Ge 6.021 4.015 7.794", "Ge 6.020 -0.001 7.792", "Ge 2.006 4.013 7.792", "Ge 2.006 2.008 9.213", "Ge 6.019 6.021 9.213", "Ge 2.008 6.020 9.210", "Ge 6.022 2.007 9.210", "Ge 4.015 2.008 10.629", "Ge 0.001 6.021 10.629", "Ge 4.013 6.021 10.631", "Ge 0.000 2.008 10.631", "Ge 0.000 0.001 12.048", "Ge 4.014 4.014 12.048", "Ge 4.014 0.002 12.049", "Ge 0.001 4.015 12.049", "Ge 2.007 0.002 13.467", "Ge 6.021 4.015 13.467", "Ge 6.021 0.001 13.467", "Ge 2.008 4.015 13.467", "Ge 2.007 2.008 14.886", "Ge 6.021 6.022 14.885", "Ge 2.008 6.022 14.885", "Ge 6.021 2.008 14.885", "Ge 4.014 2.008 16.304", "Ge 0.001 6.021 16.304", "Ge 4.014 6.022 16.304", "Ge 0.001 2.009 16.304", "Ge 0.000 0.002 17.721", "Ge 4.014 4.016 17.721", "Ge 4.015 0.002 17.723", "Ge 0.001 4.015 17.724", "Ge 2.006 0.002 19.140", "Ge 6.019 4.015 19.140", "Ge 6.023 0.002 19.142", "Ge 2.009 4.016 19.142", "Ge 2.008 2.008 20.558", "Ge 6.022 6.021 20.558", "Ge 2.007 6.023 20.560", "Ge 6.021 2.010 20.560", "Ge 4.013 2.005 21.979", "Ge 0.000 6.018 21.978", "Ge 4.016 6.025 21.976", "Ge 0.002 2.012 21.976", "Ge -0.003 0.003 23.388", "Ge 4.011 4.016 23.388", "Ge 4.018 0.000 23.404", "Ge 0.004 4.013 23.403", "Ge 1.999 -0.002 24.807", "Ge 6.013 4.011 24.807", "Ge 6.030 0.005 24.822", "Ge 2.016 4.018 24.821", "Ge 2.011 2.000 26.224", "Ge 6.025 6.013 26.224", "Ge 2.005 6.030 26.239", "Ge 6.018 2.016 26.239", "Ge 4.007 1.978 27.658", "Ge -0.007 5.991 27.659", "Ge 4.023 6.053 27.644", "Ge 0.010 2.039 27.644", "Ge -0.031 0.010 29.034", "Ge 3.982 4.023 29.034", "Si 4.040 -0.006 29.048", "Si 0.026 4.007 29.048", "Ge 2.024 -0.031 30.397", "Ge 6.037 3.982 30.397", "Si 6.000 0.026 30.411", "Si 1.986 4.040 30.411", "Ge 2.036 2.024 31.762", "Ge 6.049 6.037 31.763", "Si 1.978 6.001 31.776", "Si 5.992 1.987 31.776", "Si 4.031 1.984 33.140", "Si 0.017 5.998 33.140", "Ge 3.994 6.042 33.127", "Ge -0.020 2.029 33.127", "Ge -0.025 -0.020 34.498", "Ge 3.989 3.993 34.498", "Si 4.034 0.017 34.499", "Si 0.020 4.031 34.499", "Ge 2.027 -0.025 35.862", "Ge 6.040 3.989 35.862", "Si 5.998 0.020 35.864", "Si 1.985 4.033 35.864", "Ge 2.028 2.027 37.227", "Ge 6.042 6.040 37.227", "Si 1.984 5.998 37.229", "Si 5.997 1.986 37.229", "Si 4.032 1.985 38.594", "Si 0.019 5.999 38.593", "Ge 3.991 6.041 38.592", "Ge -0.023 2.028 38.591", "Ge -0.024 -0.022 39.957", "Ge 3.990 3.991 39.958", "Si 4.032 0.019 39.957", "Si 0.019 4.033 39.957", "Ge 2.026 -0.023 41.322", "Ge 6.041 3.991 41.322", "Si 5.998 0.020 41.322", "Si 1.984 4.034 41.322", "Ge 2.027 2.028 42.687", "Ge 6.040 6.042 42.687", "Si 1.984 5.999 42.687", "Si 5.998 1.985 42.686", "Si 4.032 1.986 44.051", "Si 0.019 5.999 44.052", "Ge 3.990 6.041 44.051", "Ge -0.024 2.028 44.051", "Ge -0.023 -0.023 45.417", "Ge 3.990 3.991 45.417", "Si 4.032 0.020 45.415", "Si 0.018 4.034 45.415", "Ge 2.028 -0.022 46.781", "Ge 6.041 3.992 46.782", "Si 5.997 0.020 46.780", "Si 1.983 4.034 46.780", "Ge 2.026 2.029 48.146", "Ge 6.039 6.043 48.146", "Si 1.984 5.998 48.144", "Si 5.998 1.985 48.144", "Si 4.033 1.988 49.509", "Si 0.019 6.002 49.509", "Ge 3.988 6.038 49.511", "Ge -0.025 2.025 49.510", "Ge -0.021 -0.023 50.881", "Ge 3.993 3.990 50.882", "Si 4.030 0.021 50.868", "Si 0.016 4.034 50.868", "Ge 2.034 -0.018 52.246", "Ge 6.048 3.996 52.246", "Si 5.991 0.019 52.233", "Si 1.977 4.032 52.233", "Ge 2.022 2.038 53.612", "Ge 6.037 6.051 53.611", "Si 1.986 5.993 53.598", "Si 5.999 1.980 53.598", "Si 4.039 2.013 54.960", "Si 0.026 6.026 54.961", "Ge 3.981 6.011 54.974", "Ge -0.033 1.997 54.974"], "doped": ["Ge 0.018 -0.050 0.718", "Ge 4.031 3.964 0.718", "Ge 4.014 0.012 0.704", "Ge 0.001 4.025 0.704", "Ge 2.019 -0.009 2.139", "Ge 6.032 4.004 2.139", "Ge 6.026 -0.026 2.123", "Ge 2.012 3.987 2.124", "Ge 2.006 1.993 3.557", "Ge 6.019 6.006 3.557", "Ge 2.023 5.999 3.542", "Ge 6.037 1.986 3.541", "Ge 4.025 1.991 4.960", "Ge 0.011 6.004 4.960", "Ge 4.018 6.002 4.976", "Ge 0.004 1.988 4.976", "Ge 0.009 -0.021 6.389", "Ge 4.022 3.993 6.389", "Ge 4.020 -0.013 6.386", "Ge 0.006 4.000 6.386", "Ge 2.014 -0.016 7.808", "Ge 6.028 3.998 7.808", "Ge 6.027 -0.018 7.806", "Ge 2.014 3.995 7.805", "Ge 2.012 1.990 9.227", "Ge 6.026 6.004 9.228", "Ge 2.015 6.003 9.225", "Ge 6.029 1.989 9.225", "Ge 4.021 1.990 10.644", "Ge 0.008 6.004 10.644", "Ge 4.020 6.003 10.647", "Ge 0.007 1.990 10.647", "Ge 0.007 -0.017 12.065", "Ge 4.021 3.996 12.065", "Ge 4.020 -0.016 12.065", "Ge 0.007 3.997 12.065", "Ge 2.014 -0.017 13.485", "Ge 6.027 3.996 13.484", "Ge 6.027 -0.017 13.484", "Ge 2.014 3.996 13.485", "Ge 2.014 1.989 14.905", "Ge 6.027 6.002 14.903", "Ge 2.014 6.003 14.904", "Ge 6.028 1.990 14.904", "Ge 4.021 1.988 16.324", "Ge 0.007 6.001 16.323", "Ge 4.021 6.003 16.323", "Ge 0.007 1.989 16.323", "Ge 0.006 -0.019 17.740", "Ge 4.021 3.996 17.742", "Ge 4.022 -0.019 17.744", "Ge 0.008 3.995 17.744", "Ge 2.012 -0.020 19.159", "Ge 6.026 3.995 19.162", "Ge 6.029 -0.019 19.163", "Ge 2.015 3.995 19.164", "Ge 2.013 1.985 20.579", "Ge 6.028 6.000 20.581", "Ge 2.013 6.003 20.583", "Ge 6.027 1.989 20.582", "Ge 4.018 1.982 21.999", "Ge 0.006 5.995 22.004", "Ge 4.022 6.004 22.000", "Ge 0.008 1.991 22.000", "Ge 0.002 -0.019 23.412", "Ge 4.018 3.993 23.408", "Ge 4.025 -0.021 23.427", "Ge 0.006 3.991 23.430", "Ge 2.005 -0.023 24.828", "Ge 6.014 3.987 24.835", "Ge 6.035 -0.017 24.849", "Ge 2.023 3.996 24.842", "Ge 2.018 1.977 26.247", "Ge 6.025 5.997 26.253", "Ge 2.013 6.010 26.259", "Ge 6.022 1.986 26.273", "Ge 4.008 1.960 27.690", "Ge 0.003 5.955 27.675", "Ge 4.023 6.032 27.676", "Ge 0.020 2.024 27.669", "Ge -0.085 -0.021 29.025", "Ge 3.992 4.004 29.060", "Si 4.089 -0.024 29.062", "Si 0.030 3.986 29.078", "As 2.034 -0.049 30.425", "Ge 6.044 3.965 30.425", "Si 6.000 0.007 30.456", "Si 1.995 4.030 30.422", "Ge 2.053 2.071 31.829", "Ge 6.060 6.017 31.794", "Si 1.990 5.938 31.821", "Si 6.000 1.971 31.801", "Si 4.053 1.961 33.172", "Si 0.030 5.981 33.159", "Ge 4.005 6.027 33.150", "Ge -0.018 2.006 33.155", "Ge -0.014 -0.044 34.522", "Ge 3.995 3.976 34.517", "Si 4.046 -0.003 34.525", "Si 0.045 4.016 34.512", "Ge 2.039 -0.044 35.884", "Ge 6.059 3.973 35.875", "Si 6.009 0.001 35.886", "Si 1.996 4.015 35.879", "Ge 2.040 2.010 37.244", "Ge 6.057 6.022 37.247", "Si 1.996 5.978 37.246", "Si 6.010 1.968 37.243", "Si 4.046 1.966 38.606", "Si 0.032 5.981 38.611", "Ge 4.004 6.023 38.607", "Ge -0.013 2.009 38.606", "Ge -0.010 -0.040 39.973", "Ge 4.002 3.972 39.970", "Si 4.046 0.002 39.971", "Si 0.032 4.014 39.971", "Ge 2.042 -0.040 41.336", "Ge 6.053 3.972 41.335", "Si 6.010 0.002 41.335", "Si 1.997 4.015 41.335", "Ge 2.040 2.011 42.700", "Ge 6.053 6.023 42.699", "Si 1.997 5.980 42.698", "Si 6.010 1.967 42.699", "Si 4.045 1.968 44.063", "Si 0.031 5.981 44.062", "Ge 4.002 6.023 44.063", "Ge -0.011 2.010 44.063", "Ge -0.011 -0.041 45.427", "Ge 4.003 3.973 45.429", "Si 4.044 0.002 45.426", "Si 0.031 4.016 45.426", "Ge 2.040 -0.040 46.792", "Ge 6.054 3.974 46.792", "Si 6.009 0.002 46.790", "Si 1.995 4.016 46.791", "Ge 2.038 2.011 48.156", "Ge 6.051 6.025 48.156", "Si 1.996 5.981 48.155", "Si 6.009 1.967 48.155", "Si 4.044 1.971 49.519", "Si 0.031 5.984 49.519", "Ge 4.000 6.022 49.520", "Ge -0.014 2.008 49.520", "Ge -0.010 -0.041 50.891", "Ge 4.004 3.973 50.890", "Si 4.041 0.004 50.878", "Si 0.027 4.017 50.878", "Ge 2.045 -0.036 52.256", "Ge 6.059 3.978 52.255", "Si 6.001 0.001 52.242", "Si 1.988 4.015 52.242", "Ge 2.033 2.020 53.621", "Ge 6.046 6.033 53.621", "Si 1.996 5.975 53.607", "Si 6.009 1.962 53.607", "Si 4.049 1.995 54.970", "Si 0.035 6.009 54.970", "Ge 3.991 5.993 54.984", "Ge -0.023 1.980 54.984"]}, "run_times": ["r²SCAN relaxation in our DFT code, 24 runs (160 atoms): 175 to 568 s each on 16 vCPUs (AMD EPYC).", "search of the dopant's sites with the learned potential PET-MAD (160 atoms): 340 s on 16 vCPUs (Intel Xeon).", "r²SCAN single point in our DFT code, 21 runs (2 to 160 atoms): 6 to 575 s each on 16 vCPUs (AMD EPYC).", "r²SCAN single point in our DFT code, 10 runs (160 atoms): 203 to 312 s each on 32 vCPUs (AMD EPYC, Intel Xeon).", "HSE06 single point in our DFT code, 5 runs (160 atoms): 324 to 627 s each on 60 vCPUs (AMD EPYC, Intel Xeon).", "HSE06 single point in our DFT code, 5 runs (160 atoms): 123 to 183 s each on 32 vCPUs (AMD EPYC).", "r²SCAN relaxation in our DFT code, 4 runs (320 atoms): 155 to 423 s each on 32 vCPUs (AMD EPYC).", "r²SCAN single point in our DFT code, 4 runs (320 atoms): 438 to 840 s each on 60 vCPUs (Intel Xeon).", "r²SCAN band edges of a bulk crystal in our DFT code, 4 runs (2 to 8 atoms): 4 to 16 s each on 16 vCPUs (AMD EPYC).", "HSE06 band edges of a bulk crystal in our DFT code, 2 runs (2 to 8 atoms): 6 to 23 s each on 16 vCPUs (AMD EPYC)."]}